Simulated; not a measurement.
{"formula": "Tl2HgBe2Cl6", "space_group": "P-1", "property": "Bader charges", "method": {"name": "r²SCAN+rVV10, with Bader's analysis of the density", "program": "our DFT code", "known_error": "In our tests on over 100 crystals, our DFT code's and VASP's mean charges of an element differed by 0.01 e in the median, and by about 0.3 e at most, in perchlorates, where our DFT code's match a calculation with all the electrons."}, "notes": ["Sites are numbered by element in the order of the structure's list, and are given only where an element's atoms differ by 0.05 e or more.", "A Bader charge is not an oxidation state: in a salt it's usually smaller, and in an alloy it also counts how the atoms share the space.", "Our own script averages the atoms' charges, and gives any maximum of the density on a bond between two like atoms of a non-metal or metalloid to those atoms.", "The values leave out spin–orbit coupling.", "The remaining notes are on the crystal's structure and ground state.", "Without spin–orbit coupling, the gap in r²SCAN+rVV10 of a halide of Tl or Pb is typically about 10% too narrow.", "With spin–orbit coupling a gap in r²SCAN+rVV10 is usually too narrow, so it needn't be nearer the real one than the gap without."], "caution": "The crystal's structure or ground state is in some doubt; see the notes after the results.", "values": {"mean_charges_e": {"Tl": 0.77, "Hg": 0.05, "Be": 1.72, "Cl": -0.84}, "charges_of_unlike_sites_e": {"Cl1": -0.81, "Cl2": -0.86, "Cl3": -0.84}, "mean_basin_volumes_Å3": {"Tl": 31.8, "Hg": 38.0, "Be": 1.8, "Cl": 30.3}}, "structure": {"cell": {"a": 6.05, "b": 6.945, "c": 7.551, "alpha": 97.19, "beta": 80.74, "gamma": 76.65}, "sites": [["Tl", "2i", 0.3798, 0.7883, 0.2386], ["Hg", "1a", 0, 0, 0], ["Be", "2i", 0.1632, 0.3257, 0.4364], ["Cl", "2i", 0.2018, 0.1133, 0.59], ["Cl", "2i", 0.1834, 0.5889, 0.588], ["Cl", "2i", 0.3731, 0.2581, 0.1967]], "relaxed_in": "r²SCAN+rVV10", "starting_structure": "a calculated one from the Alexandria database"}, "ground_state": {"method": "r²SCAN+rVV10", "program": "our DFT code", "energy_above_hull_meV_per_atom": 66, "magnetic_order": "none"}, "notes_on_the_results": {"notes": ["The basins leave out 5% of the cell, where the density is under 0.001 electrons per bohr³.", "The remaining notes are on the crystal's structure and ground state.", "The crystal's relaxation moved far from the starting structure.", "Started from a learned potential's guess instead, DFT relaxes the crystal into another form, with space group P-1 and 27.14 Å³ per atom, which is 6 meV per atom lower, and which the energy above the hull doesn't count."]}, "run_times": {"this_property": ["Our DFT code, r²SCAN+rVV10 single point with Bader charges (11 atoms, 144 k-points): 15 s on 16 vCPUs (Intel Xeon)."]}}